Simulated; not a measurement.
{"film": "amorphous Ga–Zn oxide (Ga:Zn = 2:1)", "defect": "two H in an oxygen vacancy", "method": "Plane-wave PAW DFT in VASP 6.6.1, with the potentials In_d, Ga_d_GW, Zn, O and H, at 450 eV, in a periodic amorphous cell of about 72 metal atoms, made self-consistent at the one k-point (¼, ¼, ¼). Each run begins with a rough one in PBEsol, which in a charged cell gives a BRMIX warning, as it starts from neutral atoms. Every run is a single point at a structure that r²SCAN relaxed in our DFT code, in a cell that a learned potential had quenched. A defect's structure is a minimum from a search about one site. It needn't be the lowest there, nor its charge the stable one. The cell has one defect for about 100 O, and a uniform background cancels any charge. Its O are matched to the perfect film's by the least movement, which also names any vacant site, and a distance from the defect is from the nearest of that site and its H. r²SCAN and LAK are meta-GGAs, and HSE06 is a screened hybrid. A quadrupole coupling, as NMR sees it, is C_Q = eQV_zz/h, where V_zz is the largest principal value in size of the electric field gradient at the nucleus, with the atoms at rest and no spin. η is that tensor's asymmetry, from 0 to 1, and near 1 the sign of C_Q means little. Q is 2.85783 for ²H, −25.58 for ¹⁷O, 772 for ¹¹⁵In, 107 for ⁷¹Ga and 122 for ⁶⁷Zn, in mb (Pyykkö, Mol. Phys. 116, 1328, 2018), the last good to 8%. The cores are frozen, so their polarisation is left out. The atoms described are any H, any hydroxyl's O, the nearest metal to any H on metal and, where electrons are trapped, the nearby metal or pair of metals whose spheres gain most s electrons in r²SCAN. Beside an H, those must also match the metals that hold the electrons in our DFT code. If that leaves no O or no metal, the most changed one is added, which is that within 4 Å whose 1s level the defect moves most, up or down. In, Ga and Zn count as bonded to O within 2.65, 2.35 and 2.5 Å, and to H within 2.45, 2.2 and 2.25, and H to O within 1.3.", "film's_making": "The film is modelled by 8 cubic, periodic and stoichiometric cells of 168 atoms, with no surface and no hydrogen of their own. A learned potential cooled each from a melt, at 10 K/ps from 1,900 to 700 K, at no pressure. r²SCAN relaxed the cells to zero pressure, though a cube keeps a shear stress of about 1 GPa, and aged them: it put a vacancy (neutral, and +2) or a proton at each O, or a hydride beside each metal atom, relaxed, undid that and relaxed again, and kept any form that was over 0.04 eV lower with no O–O or metal–metal bond. A wider search can still find lower ones. A sputtered or ALD film isn't made so, and its structure may differ.", "known_errors": "Against PySCF's r²SCAN with all electrons in 11 small molecules, the gradients at In, Ga and Zn were on average 10 to 12% too small with the usual potentials, and 2 to 4% with semicore ones, which free the next s and p shells. With either they were about 4% too small at O, and 3% too large at H. In four cells of amorphous InGaZnO₄, semicore potentials raised In's by 10%, Ga's by 9% and Zn's by 4%. No value here is corrected for that. In five defects' cells with the usual potentials, a cutoff of 600 eV or four k-points moved an element's in r²SCAN by under 1% on average. No larger cell was tried, and no second code has repeated a film.", "lab_check": "Against seven measured couplings of Zn, Ga and O in crystalline oxides and hydroxides, r²SCAN's median miss was 20%, which misses our bar of 15%, LAK's 20% and HSE06's 18%. r²SCAN's were 20 to 26% too small at three Ga, 43% at the one Zn, and up to 17% too large at three O. With semicore potentials, which we tried afterwards, its median miss was 18%. We found none at In or H, or in a film.", "series": "Quadrupole couplings: pairs of H in oxygen vacancies in amorphous Ga–Zn oxide (Ga:Zn = 2:1)", "cell": {"name": "cell 5, site 164", "atoms_with_no_defect": "Ga48 Zn24 O96", "side_Å": 12.79, "film's_density_g/cm³": 5.08}, "charge": "0", "hydrogen_is": "two H on metals", "metals_about_the_vacant_site_in_the_perfect_film": "Ga2Zn", "atoms_within_4_Å_of_the_defect_or_described_below,_by_their_numbers_in_this_cell,_xyz_in_Å": "the vacant site: 0.41 -0.19 -0.29; H 167: 0.00 0.00 0.00; H 168: 1.85 -0.24 -1.47; Ga 21: 2.04 -1.11 -0.21; Ga 15: -0.34 1.24 -0.96; Zn 70: -0.92 -1.55 0.25; O 127: 0.84 -2.49 0.22; O 110: 3.66 1.35 -2.06; Zn 60: 4.33 -0.42 -1.66; O 136: -2.06 -0.23 1.60; O 116: 3.66 -1.94 -0.63; O 150: 2.51 0.04 1.27; O 72: 0.19 -1.91 -2.70; O 93: -2.24 -0.84 -1.26; O 125: -1.98 1.82 -0.30; O 85: 0.79 2.59 -0.49; O 130: -0.61 0.92 -2.74; Zn 52: 1.65 2.06 1.21; O 117: 0.56 1.08 2.68; Ga 44: -3.10 0.34 -0.01; Ga 46: -1.27 -0.82 -2.86; Ga 42: -1.27 1.04 2.76; Ga 18: 3.16 1.74 -3.74; Zn 57: 0.49 -3.53 -1.57; Ga 26: 1.10 -2.65 -4.16; O 121: 2.64 0.52 -5.02; O 123: 1.70 2.87 -3.51; O 157: -2.34 -2.84 0.65; O 112: 5.21 0.73 -0.14; Ga 0: 1.84 -0.25 3.26; O 104: 1.97 -3.76 -2.94; Ga 20: 4.57 2.49 -0.85; O 159: 5.21 -0.68 -3.44; Ga 11: 4.42 0.05 1.54", "nuclei": [{"nucleus": "²H of atom 167", "is": "an H on metal", "neighbours_(and_how_many_O_each_metal_has)": "Ga at 1.60 Å (3 O), Zn at 1.82 Å (4 O); nearest O at 2.62 and 2.63 Å", "C_Q_MHz": {"r²SCAN": 0.074, "LAK": 0.077, "HSE06": 0.076}, "η": {"r²SCAN": 0.3, "LAK": 0.3, "HSE06": 0.3}}, {"nucleus": "²H of atom 168", "is": "an H on metal", "neighbours_(and_how_many_O_each_metal_has)": "Ga at 1.55 Å (3 O); nearest O at 2.48 and 2.62 Å", "C_Q_MHz": {"r²SCAN": 0.076, "LAK": 0.079, "HSE06": 0.076}, "η": {"r²SCAN": 0.18, "LAK": 0.19, "HSE06": 0.19}}, {"nucleus": "¹⁷O of atom 116", "is": "the most changed O within 4 Å", "neighbours_(and_how_many_O_each_metal_has)": "Ga at 1.84 Å (4 O), Ga at 1.87 Å (3 O), Zn at 1.95 Å (4 O)", "from_the_defect_Å": 2.62, "in_the_perfect_film": "Ga at 1.86 Å (4 O), Ga at 1.90 Å (4 O), Zn at 1.94 Å (4 O)", "moved_from_there_Å": 0.21, "in_the_perfect_film_in_r²SCAN": {"C_Q_MHz": 5.97, "η": 0.53}, "C_Q_MHz": {"r²SCAN": 5.15, "LAK": 4.88, "HSE06": 5.31}, "η": {"r²SCAN": 0.69, "LAK": 0.68, "HSE06": 0.7}}, {"nucleus": "⁷¹Ga of atom 15", "is": "the nearest metal to an H on metal", "neighbours": "O at 1.82, 1.83 and 1.86 Å; H at 1.60 Å; nearest metal Ga at 2.95 Å", "from_the_defect_Å": 1.6, "in_the_perfect_film": "O at 1.81, 1.82, 1.83 and 1.87 Å; nearest metal Zn at 2.93 Å", "moved_from_there_Å": 0.16, "in_the_perfect_film_in_r²SCAN": {"C_Q_MHz": -13.6, "η": 0.88}, "C_Q_MHz": {"r²SCAN": 10.4, "LAK": 10.4, "HSE06": 10.9}, "η": {"r²SCAN": 0.81, "LAK": 0.8, "HSE06": 0.81}}, {"nucleus": "⁷¹Ga of atom 21", "is": "the nearest metal to an H on metal", "neighbours": "O at 1.87, 1.87 and 1.93 Å; H at 1.55 Å; nearest metal Zn at 2.80 Å", "from_the_defect_Å": 1.55, "in_the_perfect_film": "O at 1.84, 1.86, 1.86 and 1.88 Å; nearest metal Zn at 2.84 Å", "moved_from_there_Å": 0.34, "in_the_perfect_film_in_r²SCAN": {"C_Q_MHz": 33.0, "η": 0.14}, "C_Q_MHz": {"r²SCAN": -25.1, "LAK": -25.1, "HSE06": -25.5}, "η": {"r²SCAN": 0.25, "LAK": 0.25, "HSE06": 0.26}}], "other_atoms_within_4_Å": {"columns": "the atom (and its neighbours), its distance from the defect in Å, C_Q in MHz in the perfect film in r²SCAN, the same here in r²SCAN, LAK and HSE06, and η here in r²SCAN", "rows": ["Zn 70 (4 O and 1 H, was 5 O) 1.82 -33.4 26.6 27.3 27.0 0.47", "O 127 (GaZn3) 2.39 -2.21 2.25 2.10 2.36 0.61", "O 110 (Ga2Zn) 2.48 4.89 5.39 5.07 5.55 0.71", "Zn 60 (4 O) 2.49 23.8 27.4 27.9 27.6 0.62", "O 136 (Ga3Zn) 2.62 -3.44 -3.23 -3.06 -3.36 0.56", "O 150 (Ga3Zn) 2.62 3.46 3.39 3.26 3.50 0.41", "O 72 (Ga2Zn) 2.66 4.92 5.33 5.04 5.44 0.51", "O 93 (Ga2Zn2) 2.70 -4.45 -4.17 -3.97 -4.32 0.49", "O 125 (Ga3) 2.71 5.51 5.25 4.91 5.43 0.18", "O 85 (Ga2Zn) 2.75 5.29 5.28 4.96 5.44 0.46", "O 130 (Ga2Zn) 2.88 6.02 6.15 5.73 6.35 0.10", "Zn 52 (5 O) 2.90 -11.3 -10.4 -10.6 -10.6 0.67", "O 117 (Ga2Zn) 2.95 5.45 5.36 4.99 5.55 0.79", "Ga 44 (5 O) 3.12 15.9 19.9 19.9 20.6 0.22", "Ga 46 (4 O) 3.13 -10.6 -12.8 -12.7 -13.2 0.92", "Ga 42 (4 O) 3.21 -12.9 -12.6 -12.6 -13.1 0.68", "Ga 18 (4 O) 3.28 -16.2 -16.5 -16.5 -17.1 0.66", "Zn 57 (4 O) 3.56 -20.8 -22.9 -23.1 -23.9 0.46", "Ga 26 (4 O) 3.69 -23.3 -23.6 -23.7 -24.9 0.13", "O 121 (Ga2Zn) 3.72 5.77 5.76 5.38 5.94 0.41", "O 123 (Ga2Zn) 3.73 5.37 5.31 5.01 5.45 0.20", "O 157 (Ga2Zn2) 3.73 3.09 2.80 2.69 2.87 0.73", "O 112 (Ga3Zn) 3.74 1.92 2.07 1.94 2.17 0.46", "Ga 0 (5 O) 3.75 12.9 14.0 14.1 14.7 0.60", "O 104 (Ga2Zn) 3.82 5.50 5.50 5.11 5.68 0.63", "Ga 20 (5 O) 3.90 -9.7 -13.8 -14.0 -14.3 0.84", "O 159 (Ga2Zn) 3.92 3.38 3.28 3.11 3.34 0.62", "Ga 11 (5 O) 3.97 18.8 15.1 15.2 15.6 0.37"]}, "run_times": ["r²SCAN ground state, with core levels and field gradients, in VASP, 2 runs (168 to 169 atoms): 615 to 681 s each on 16 vCPUs (AMD EPYC).", "LAK ground state, with core levels and field gradients, in VASP (169 atoms): 1,073 s on 16 vCPUs (AMD EPYC).", "HSE06 ground state, with core levels and field gradients, in VASP (169 atoms): 4,736 s on 16 vCPUs (AMD EPYC)."]}